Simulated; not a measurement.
{"formula": "Ca4MgAl2", "space_group": "R-3m", "property": "Bader charges", "method": {"name": "r²SCAN, with Bader's analysis of the density", "program": "our DFT code", "known_error": "In our tests on over 100 crystals, our DFT code's and VASP's mean charges of an element differed by 0.01 e in the median, and by about 0.3 e at most, in perchlorates, where our DFT code's match a calculation with all the electrons."}, "notes": ["A Bader charge is not an oxidation state: in a salt it's usually smaller, and in an alloy it also counts how the atoms share the space.", "Our own script averages the atoms' charges, and gives any maximum of the density on a bond between two like atoms of a non-metal or metalloid to those atoms.", "Electrons between the atoms, as in an electride, count as an atom's unless the density has a maximum there."], "structure": {"cell": {"a": 5.33, "c": 25.974}, "sites": [["Ca", "6c", 0, 0, 0.1289], ["Ca", "6c", 0, 0, 0.3812], ["Mg", "3a", 0, 0, 0], ["Al", "6c", 0, 0, 0.2564]], "relaxed_in": "r²SCAN", "starting_structure": "a calculated one from the Alexandria database"}, "values": {"mean_charges_e": {"Ca": 1.25, "Mg": 0.34, "Al": -2.66}, "mean_basin_volumes_Å3": {"Ca": 17.9, "Mg": 21.5, "Al": 59.9}}, "ground_state": {"method": "r²SCAN", "program": "our DFT code", "energy_above_hull_meV_per_atom": 66, "magnetic_order": "none"}, "run_times": {"this_property": ["Our DFT code, r²SCAN single point with Bader charges (7 atoms, 500 k-points): 16 s on 4 vCPUs (AMD EPYC)."]}}